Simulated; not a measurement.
{"material": "amorphous SiO₂/largely crystalline HfO₂ with an oxide layer of 50% Ba and 50% P", "family": "dipole layers between amorphous silica and largely crystalline hafnia", "design": {"dopant": "P", "codopant": "Ba", "share": 50}, "added_cations_1e14_per_cm2": {"Ba": 3.63, "P": 3.63}, "method": "Learned potentials made this structure. NEP89 quenched the two films, and PET-MAD relaxed them, and then, with every mass set to 25 u, melted the middle of the stack at 5000 K, held it at 3200 K for 4.5 ps, cooled it to 1400 K in 9 ps and then to 100 K, and relaxed it. r²SCAN at 500 eV (PAW, Γ point, dipole correction) then relaxed it for up to 12 steps, towards 0.12 eV/Å. Atoms tagged 0 stayed where the potentials put them, and those tagged 2 moved as one body. The undoped stacks' and crystalline oxides' values were calculated beforehand in the DFT code, with the same PAW files. A threshold shift is the vacuum step of a blank, which is the same stack with a layer of HfO₂, less this stack's. In trials with P alone, no chain of bonds joined the silica to the hafnia in 3 of 16 cells. The shift of such a cell is that of two separate faces with the oxide between them, and not of a bonded gate stack.", "check_against_measurements": "This method missed its check: for six elements, differences between mean shifts were 0.32 V off, where 0.25 was allowed and predicting no change gives 0.44. That supports a large change's direction, and not its size. The other quantities are unchecked. No measured shift was compared for Ba. No measured shift was compared for P.", "limits": "There is no silicon channel, gate metal or fixed charge, and the layer was put at the interface by hand. The potentials have no explicit long-range electrostatics. PET-MAD's energies favour large dipoles more than r²SCAN's do, so it probably exaggerates differences between layers. The slab's free faces can set its gap. The melt's height is fixed by an assumed volume for each oxide, which the added thickness mostly repeats.", "note": "This is one small glass. Its step scatters from glass to glass by 0.6 to 1.2 V, depending on the layer, so only the mean of many is a prediction. A state's shares are as the DFT code divides it among the atoms, and another division would give other shares.", "zero_of_the_shifts": "The blank only adds HfO₂ to HfO₂, which should shift nothing, yet its vacuum step lies 0.26 ± 0.05 V from that of the stack with no layer, for an unknown cause. So the zero of these shifts is unsure by about that much, and those from the blank were mostly more negative than the measured ones.", "threshold_shift_of_all_cells_V": {"mean": -0.84, "standard_error": 0.082, "cells": 128, "mean_from_the_stack_with_no_layer": -0.575}, "r2SCAN": {"vacuum_step_hafnia_less_silica_eV": -2.633, "slab_gap_eV": 2.416, "highest_filled_state_shares": {"O": 0.93, "Si": 0.05, "Hf": 0.0, "P": 0.0, "Ba": 0.02}, "lowest_empty_state_shares": {"O": 0.42, "Si": 0.0, "Hf": 0.58, "P": 0.0, "Ba": 0.0}, "threshold_shift_V": 1.531, "largest_force_left_eV_per_angstrom": 0.051, "dopants": {"Ba": {"effective_coordination_number": 4.84, "oxygen_bond_angstrom": 2.659, "share_of_its_oxygens_on_Si": 0.56, "share_of_its_oxygens_on_Hf": 0.33}, "P": {"effective_coordination_number": 3.9, "oxygen_bond_angstrom": 1.539, "share_of_its_oxygens_on_Si": 0.19, "share_of_its_oxygens_on_Hf": 0.62}}, "Si_O_Si_bridges": 43, "oxygens_on_one_Si": 10, "O_O_bonds": 0}, "structure_from_the_learned_potentials": {"cell_angstrom": [10.5, 10.5, 30.0], "elements": "O Si O Si O O Si Si O Si O Si O O O O Si O O O O Si Si O O O Si O O O O O Si O O O O Si O O O O Si O O Si Si Si O O O Si O O Si O O O O O O Si Si O O O O O Si Si Si Si O O O O O Hf O Hf O Hf O O O O Hf O O O Hf O O O Hf Hf O O O O O Hf O O O Hf O O O O O Hf Hf Hf Hf Hf Hf O O Hf O O O O Hf Hf O Hf O O Hf O Hf O O O O Hf Hf Hf O O O O P P O O O Ba O O O O O O P P O O Ba O Ba Ba O O", "tags": "1100011110000011101010000110011010101000100101000000110010011111111111001212111211112212122112111112212212221221121221222122121222221111221212111111111111111111111111", "positions_angstrom": [[2.845, 0.305, 14.884], [5.53, 3.863, 15.875], [5.775, 4.204, 5.49], [0.482, 7.724, 6.134], [7.397, 4.171, 7.5], [2.997, 3.546, 9.875], [5.71, 0.935, 9.833], [1.759, 9.819, 14.286], [4.45, 4.313, 14.778], [7.151, 4.893, 6.053], [1.87, 5.605, 8.369], [2.647, 4.184, 8.379], [4.549, 8.046, 6.391], [10.038, 4.964, 7.365], [6.691, 2.217, 9.462], [7.567, 5.169, 9.666], [6.593, 6.457, 9.628], [0.224, 9.252, 5.589], [7.696, 7.673, 9.599], [6.677, 8.81, 7.504], [4.917, 1.736, 11.015], [1.114, 0.074, 6.042], [10.056, 5.0, 5.734], [2.691, 8.866, 8.294], [0.391, 0.531, 7.41], [6.069, 7.327, 16.359], [3.73, 2.835, 11.206], [0.072, 7.45, 7.709], [1.223, 1.496, 5.26], [10.192, 5.87, 9.896], [0.244, 1.8, 11.821], [8.544, 4.627, 5.229], [3.212, 9.779, 9.612], [0.797, 4.043, 5.253], [2.687, 1.982, 12.098], [3.434, 2.932, 5.545], [6.775, 10.161, 9.828], [5.918, 7.465, 7.022], [4.088, 4.281, 7.644], [10.306, 6.548, 5.251], [3.953, 6.423, 13.268], [8.363, 1.619, 7.595], [0.286, 5.98, 8.39], [9.242, 3.604, 10.825], [2.669, 10.062, 6.095], [6.961, 6.49, 12.411], [9.507, 0.617, 8.217], [7.537, 9.067, 8.85], [5.611, 6.534, 8.315], [2.092, 7.518, 6.082], [8.942, 9.605, 8.322], [4.738, 3.371, 6.447], [8.159, 1.327, 11.872], [9.72, 1.244, 9.663], [7.131, 2.637, 7.985], [1.788, 3.089, 7.507], [8.487, 5.996, 11.931], [5.706, 2.26, 7.218], [6.842, 6.506, 6.085], [6.325, 5.246, 13.257], [4.422, 0.267, 9.041], [9.324, 1.989, 11.058], [4.704, 5.042, 13.313], [5.934, 6.544, 11.084], [4.221, 4.064, 12.113], [2.147, 8.294, 14.189], [3.625, 8.805, 10.785], [1.969, 0.246, 10.211], [1.565, 0.908, 11.656], [8.878, 5.13, 10.609], [1.808, 2.898, 5.869], [3.081, 8.616, 6.729], [9.45, 9.825, 17.388], [2.025, 8.986, 24.767], [7.297, 3.708, 19.407], [5.525, 8.984, 24.763], [4.286, 8.65, 19.697], [0.421, 6.85, 20.712], [2.012, 5.432, 21.133], [3.776, 2.586, 24.329], [5.302, 2.76, 20.574], [3.46, 1.823, 20.653], [9.746, 4.141, 18.211], [3.614, 0.601, 18.995], [3.778, 4.056, 22.938], [7.277, 4.054, 22.947], [5.112, 4.327, 19.261], [2.034, 6.543, 24.711], [2.037, 7.989, 20.636], [0.275, 4.059, 22.95], [7.274, 2.582, 24.333], [9.816, 5.072, 20.682], [5.697, 0.304, 20.973], [9.024, 6.542, 24.718], [3.814, 6.946, 20.688], [9.133, 2.275, 18.206], [2.179, 0.146, 21.075], [6.952, 8.732, 18.942], [3.112, 3.459, 19.34], [2.029, 3.734, 24.759], [7.279, 1.329, 22.747], [5.613, 10.122, 19.071], [3.783, 6.584, 22.752], [0.268, 1.332, 22.752], [5.245, 5.515, 20.96], [5.528, 5.173, 23.235], [0.273, 9.304, 22.953], [7.278, 6.582, 22.756], [0.334, 9.732, 19.619], [3.774, 9.304, 22.946], [9.023, 3.733, 24.767], [0.265, 1.008, 20.698], [1.087, 3.927, 19.772], [3.776, 7.835, 24.339], [2.317, 9.472, 19.154], [0.275, 7.837, 24.346], [9.025, 5.174, 23.242], [2.388, 5.4, 16.76], [5.526, 1.29, 24.699], [7.275, 7.834, 24.343], [3.774, 1.329, 22.747], [8.963, 10.395, 21.132], [7.277, 9.301, 22.948], [5.527, 6.54, 24.712], [8.764, 9.355, 19.316], [0.274, 2.586, 24.337], [7.743, 1.97, 16.763], [5.526, 10.418, 23.23], [0.277, 6.585, 22.761], [9.023, 8.985, 24.771], [2.024, 10.421, 23.236], [5.523, 3.732, 24.759], [8.477, 5.408, 19.09], [9.199, 7.391, 19.78], [9.2, 2.354, 20.389], [1.65, 2.643, 21.188], [2.023, 1.294, 24.703], [9.024, 10.421, 23.236], [7.199, 1.917, 20.718], [2.028, 5.174, 23.237], [8.372, 6.408, 17.233], [9.021, 1.291, 24.71], [7.581, 0.794, 19.094], [6.41, 5.83, 18.402], [6.592, 1.175, 16.128], [6.873, 6.236, 16.939], [2.343, 7.825, 17.8], [1.27, 10.207, 12.742], [5.831, 2.329, 15.354], [8.596, 9.915, 13.262], [6.784, 4.908, 16.057], [4.907, 3.682, 17.34], [5.623, 0.598, 17.194], [1.12, 5.95, 18.857], [7.015, 7.889, 13.146], [3.639, 6.0, 18.874], [2.37, 6.3, 17.924], [0.14, 10.495, 16.669], [1.49, 10.288, 17.359], [0.653, 2.04, 18.929], [4.777, 8.573, 14.514], [6.96, 0.116, 15.139], [2.127, 7.223, 11.853], [2.755, 2.17, 16.596], [0.266, 9.969, 15.2], [10.332, 1.503, 16.593]]}, "structure_after_r2SCAN": {"cell_angstrom": [10.5, 10.5, 30.0], "elements": "O Si O Si O O Si Si O Si O Si O O O O Si O O O O Si Si O O O Si O O O O O Si O O O O Si O O O O Si O O Si Si Si O O O Si O O Si O O O O O O Si Si O O O O O Si Si Si Si O O O O O Hf O Hf O Hf O O O O Hf O O O Hf O O O Hf Hf O O O O O Hf O O O Hf O O O O O Hf Hf Hf Hf Hf Hf O O Hf O O O O Hf Hf O Hf O O Hf O Hf O O O O Hf Hf Hf O O O O P P O O O Ba O O O O O O P P O O Ba O Ba Ba O O", "tags": "1100011110000011101010000110011010101000100101000000110010011111111111001212111211112212122112111112212212221221121221222122121222221111221212111111111111111111111111", "positions_angstrom": [[3.165, -0.078, 14.87], [6.029, 3.103, 15.83], [5.775, 4.204, 5.49], [0.482, 7.724, 6.134], [7.397, 4.171, 7.5], [3.018, 3.6, 9.9], [5.706, 0.926, 9.812], [2.126, 9.469, 14.135], [4.963, 3.565, 14.724], [7.151, 4.893, 6.053], [1.87, 5.605, 8.369], [2.647, 4.184, 8.379], [4.549, 8.046, 6.391], [10.038, 4.964, 7.365], [6.673, 2.227, 9.463], [7.636, 5.144, 9.656], [6.625, 6.412, 9.62], [0.224, 9.252, 5.589], [7.669, 7.679, 9.634], [6.677, 8.81, 7.504], [4.887, 1.681, 11.013], [1.114, 0.074, 6.042], [10.056, 5.0, 5.734], [2.691, 8.866, 8.294], [0.391, 0.531, 7.41], [6.646, 6.577, 16.322], [3.73, 2.804, 11.199], [0.072, 7.45, 7.709], [1.223, 1.496, 5.26], [10.23, 5.801, 9.891], [0.177, 1.503, 11.895], [8.544, 4.627, 5.229], [3.279, 9.751, 9.585], [0.797, 4.043, 5.253], [2.612, 2.016, 12.054], [3.434, 2.932, 5.545], [6.775, 10.16, 9.818], [5.918, 7.465, 7.022], [4.088, 4.281, 7.644], [10.306, 6.548, 5.251], [4.328, 6.002, 13.766], [8.363, 1.619, 7.595], [0.286, 5.98, 8.39], [9.307, 3.534, 10.917], [2.669, 10.062, 6.095], [7.029, 6.291, 12.412], [9.507, 0.617, 8.217], [7.537, 9.067, 8.85], [5.611, 6.534, 8.315], [2.092, 7.518, 6.082], [8.942, 9.605, 8.322], [4.738, 3.371, 6.447], [8.121, 1.216, 11.852], [9.736, 1.252, 9.657], [7.131, 2.637, 7.985], [1.788, 3.089, 7.507], [8.57, 5.97, 11.895], [5.706, 2.26, 7.218], [6.842, 6.506, 6.085], [6.598, 4.897, 13.148], [4.432, 0.293, 8.978], [9.313, 1.899, 11.094], [5.02, 4.629, 13.465], [5.95, 6.386, 11.094], [4.276, 3.995, 12.146], [2.624, 8.014, 13.831], [3.841, 8.776, 10.685], [2.037, 0.174, 10.235], [1.607, 0.803, 11.676], [8.945, 5.054, 10.609], [1.808, 2.898, 5.869], [3.081, 8.616, 6.729], [9.949, 9.107, 17.385], [2.555, 8.202, 24.749], [7.831, 2.938, 19.422], [6.055, 8.2, 24.745], [4.804, 7.875, 19.657], [0.94, 6.112, 20.693], [2.531, 4.669, 21.131], [4.306, 1.803, 24.311], [5.817, 1.987, 20.548], [3.982, 1.052, 20.621], [10.296, 3.38, 18.26], [4.141, -0.168, 18.983], [4.308, 3.272, 22.92], [7.807, 3.271, 22.929], [5.628, 3.553, 19.224], [2.564, 5.76, 24.693], [2.57, 7.22, 20.603], [0.805, 3.275, 22.932], [7.805, 1.798, 24.315], [10.332, 4.328, 20.7], [6.216, -0.476, 20.973], [9.555, 5.758, 24.7], [4.34, 6.18, 20.664], [9.631, 1.53, 18.235], [2.702, -0.633, 21.058], [7.466, 7.948, 18.977], [3.613, 2.7, 19.335], [2.559, 2.951, 24.741], [7.809, 0.546, 22.729], [6.138, 9.349, 19.062], [4.314, 5.801, 22.735], [0.798, 0.549, 22.734], [5.771, 4.748, 20.928], [6.058, 4.39, 23.217], [0.803, 8.521, 22.935], [7.808, 5.799, 22.738], [0.855, 8.924, 19.618], [4.304, 8.521, 22.928], [9.553, 2.95, 24.749], [0.786, 0.219, 20.689], [1.59, 3.16, 19.82], [4.307, 7.052, 24.322], [2.833, 8.711, 19.099], [0.805, 7.054, 24.328], [9.555, 4.391, 23.225], [2.865, 4.62, 16.758], [6.056, 0.507, 24.681], [7.805, 7.051, 24.325], [4.304, 0.546, 22.729], [9.492, 9.597, 21.12], [7.807, 8.518, 22.93], [6.057, 5.757, 24.694], [9.285, 8.575, 19.28], [0.804, 1.803, 24.319], [8.192, 1.324, 16.841], [6.056, 9.634, 23.212], [0.807, 5.802, 22.743], [9.553, 8.202, 24.753], [2.554, 9.638, 23.218], [6.053, 2.949, 24.742], [8.992, 4.654, 19.073], [9.719, 6.615, 19.749], [9.72, 1.578, 20.426], [2.178, 1.863, 21.202], [2.554, 0.511, 24.686], [9.554, 9.638, 23.218], [7.711, 1.148, 20.719], [2.558, 4.391, 23.219], [8.91, 5.582, 17.199], [9.551, 0.508, 24.692], [8.095, 0.028, 19.104], [6.931, 5.031, 18.346], [7.141, 0.456, 16.135], [7.406, 5.453, 16.884], [2.87, 7.054, 17.758], [1.471, 10.112, 12.78], [6.326, 1.559, 15.346], [8.799, 9.597, 12.903], [7.287, 4.14, 15.987], [5.406, 2.936, 17.304], [6.186, -0.233, 17.152], [1.643, 5.194, 18.863], [7.019, 7.669, 13.178], [4.156, 5.238, 18.85], [2.879, 5.53, 17.914], [0.626, 9.78, 16.634], [1.972, 9.541, 17.33], [1.167, 1.257, 18.962], [5.092, 8.175, 14.852], [7.642, -0.543, 15.155], [3.019, 6.722, 11.692], [3.049, 1.729, 16.54], [0.7, 9.312, 15.163], [10.811, 0.793, 16.623]]}, "run_times": ["melt and quench of 2 cells with the learned potential PET-MAD, 64 runs (166 atoms): 2,567 to 7,205 s each on 4 vCPUs (AMD EPYC, Intel Xeon).", "r²SCAN relaxation, 128 runs (166 atoms): 124 to 1,775 s each on 16 vCPUs (AMD EPYC, Intel Xeon).", "HSE06 single point, 4 runs (166 atoms): 391 to 830 s each on 16 vCPUs (AMD EPYC)."]}